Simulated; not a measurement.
{"formula": "SrO2", "space_group": "Pnma", "property": "point defect", "of": {"defect": "N on O's site", "site": ["O", "4c", 0.3705, 0.25, 0.574]}, "method": {"name": "HSE06 supercell at one k-point, with the atoms held where r²SCAN left them after a search in PBEsol, and corrected for its size", "program": "VASP 6.6.1, with our DFT code for the band gap and the permittivities, and pydefect 0.10.1 for the correction", "known_error": "Only two deep acceptors' levels were checked, which were 0.06 and 0.13 eV deeper than measured."}, "notes": ["Only the nearest neighbours are listed, so longer bonds may be left out.", "The remaining notes are on the crystal's structure and ground state.", "The crystal's structure is within 0.1 Å of space group Immm.", "The gap in r²SCAN is typically 20 to 30% too narrow, by our tests."], "caution": "Some of these results are doubtful; see the notes after them.", "values": {"host_band_gap_eV": 4.25, "stable_charges": [1, 0, -1], "transition_levels": [{"charges": "+1/0", "above_valence_band_eV": 0.65, "below_conduction_band_eV": 3.6}, {"charges": "0/-1", "above_valence_band_eV": 3.31, "below_conduction_band_eV": 0.95}]}, "structure": {"cell": {"a": 8.462, "b": 4.896, "c": 4.402}, "sites": [["Sr", "4c", 0.125, 0.25, 0.2427], ["O", "4c", 0.3705, 0.25, 0.574], ["O", "4c", 0.3798, 0.25, 0.9135]], "relaxed_in": "r²SCAN", "starting_structure": "a calculated one from the Materials Project"}, "ground_state": {"method": "r²SCAN", "program": "our DFT code", "energy_above_hull_meV_per_atom": 23, "magnetic_order": "none"}, "notes_on_the_results": {"notes": ["Charges from +1 to −1 were calculated, in a supercell of 48 atoms whose images lie 9.8 Å apart. There, at one mean-value k-point, away from Γ, VASP relaxed ten defect structures with PBEsol, and then, with r²SCAN, the best at each charge that the defect held. A relaxation stops, often at its first step in the second functional, once it is predicted to gain under 4 meV more in the first or 8 meV in the second, and that gain is counted. One that runs out of steps may have up to 50 meV left. The size correction (after Kumagai and Oba) uses a static permittivity of 7.8 to 10.2 by axis. Of two sites it is on the one that is lowest at a charge of −1, by 0.01 eV in PBEsol. Its other charges were started only there, and on another site its levels may differ.", "VASP then ran HSE06 on three of the defect's structures and on the perfect cell, with the atoms held. Those are the states that were stable in r²SCAN or might become so, and the hybrid hasn't tested any other charge. The valence-band top is the perfect cell's highest level, moved by r²SCAN's step from its k-point to the true top, and the gap of 4.3 eV is HSE06's by our DFT code.", "As the Fermi level rises through the gap, the defect's charge goes from +1 to 0, then −1. (+1/0) lies 0.65 eV above the valence-band top and 3.60 eV below the conduction-band bottom. (0/−1) lies 3.31 eV above the valence-band top and 0.95 eV below the conduction-band bottom.", "Counting from the valence-band top, the study from r²SCAN's energies, in the same gap, has (+1/0) at 0.57 eV; (0/−1) at 3.21 eV.", "At a charge of −1, it has 2 O at 1.44 to 1.54 Å, where O had 1 O at 1.50 Å, and lies 0.4 Å off the site, and one O atom has moved 2.0 Å towards the defect's site. At a charge of 0, with one unpaired electron and 57% of the atoms' spin on one N, it has 2 O at 1.36 Å, where O had 1 O at 1.50 Å, and lies 0.9 Å off the site, and one O atom has moved 2.3 Å towards the defect's site. At a charge of +1, it has 2 O at 1.28 Å, where O had 1 O at 1.50 Å, and lies 0.3 Å off the site, and one O atom has moved 2.1 Å towards the defect's site.", "At a charge of +1, HSE06 leaves a force of 1.8 eV/Å, net of any in the perfect cell, on an atom, so that state might gain up to some tenths of an eV by relaxing.", "In the study in r²SCAN, the last hole at a charge of +1 is bound hardly more deeply, if at all, than one that traps itself in the perfect crystal, which gains 0.99 eV with its self-interaction avoided. So it may belong or pass to the host, and that charge may not be stable. In the study in r²SCAN, the last electron at a charge of −1 is bound hardly more deeply, if at all, than one that traps itself in the perfect crystal, which gains perhaps 1.86 eV with its self-interaction avoided. So it may belong or pass to the host, and that charge may not be stable. HSE06 often makes so wide a gap too narrow, by a few tenths of an eV or, in the widest, by over 2 eV, so levels may lie further from one edge or both than is given, and one just inside the true gap may be missed.", "The remaining notes are on the crystal's structure and ground state.", "The crystal's relaxation moved far from the starting structure.", "The crystal lies 23 meV per atom above another structure of this formula, one from OQMD in space group C2/c.", "Another structure of this formula, a measured one (COD 1010114) in space group I4/mmm, lies 13 meV per atom below the crystal."]}, "run_times": {"this_property": ["Our DFT code, r²SCAN single point, 2 runs (12 atoms): 8 s (48 k-points) and 10 s (216 k-points) on 4 vCPUs (AMD EPYC).", "Our DFT code, HSE06 single point with band energies (12 atoms, 75 k-points, bands at 3 k-points): 46 s on 16 vCPUs (AMD EPYC).", "Our DFT code, r²SCAN single point with band energies (12 atoms, 108 k-points, bands at 4 k-points): 9 s on 4 vCPUs (AMD EPYC).", "Our DFT code, r²SCAN DFPT Γ-point phonons, permittivity and Born charges with their ground state (12 atoms, 72 k-points, further k-points of its own for the field's response): 20 s on 16 vCPUs (AMD EPYC).", "pydefect, finite-size charge corrections, 11 runs: 2 to 3 s each on 4 vCPUs, summing to 25 s.", "Its runs, timed or not, include those on the perfect crystal, and the semilocal search for the defect's structures."]}}